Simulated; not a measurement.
{"formula": "La2Ag3Au2", "space_group": "C2/m", "property": "Mössbauer parameters", "of": {"nucleus": "197Au"}, "method": {"name": "r²SCAN", "program": "dft", "known_error": "Those of linear gold(I) were 11 to 38% too small, and those of square-planar gold(III) up to 1.9 mm/s off, most of all where the measured one is near zero."}, "notes": ["Spin–orbit coupling is left out, which can move the gradients at and beside Au. In our tests it moved some heavy elements' by next to nothing, and Bi's in Bi₂Se₃ by over half.", "The line was fitted to shifts from −1.47 to +2.45 mm/s, so one outside that range may be further off."], "values": {"sites": {"Au": {"isomer_shift_mm_per_s": null, "quadrupole_splitting_mm_per_s": 2.32, "Vzz_1e21_V_per_m2": 21.7, "asymmetry": 0.23, "Vzz_axis": "along a (towards a neighbouring La)"}}}, "structure": {"cell": {"a": 10.293, "b": 4.554, "c": 7.282, "beta": 107.07}, "sites": [["La", "4i", 0.368, 0, 0.2296], ["Ag", "2a", 0, 0, 0], ["Ag", "4i", 0.1149, 0, 0.4266], ["Au", "4i", 0.3333, 0, 0.787]], "relaxed_in": "r²SCAN", "starting_structure": "a calculated one from the Alexandria database"}, "ground_state": {"method": "r²SCAN", "program": "dft", "energy_above_hull_meV_per_atom": 7, "magnetic_order": "none"}, "notes_on_the_results": {"notes": ["The parameters are for atoms at rest. Velocities are for the γ ray of 77.3 keV. The splitting has the sign of eQVzz, for the ground level's tabulated quadrupole moment Q of +547 mb (Stone, IAEA, INDC(NDS)-0833, 2021).", "At Au the isomer shift comes out as +6.45 mm/s.", "By Löwdin's projections in the DFT code, Au's d orbitals hold 9.63 electrons, and dxy + dx²−y² − (dxz + dyz)/2 − dz² is +0.02, with z along the axis of Vzz. These counts move charge from anions to cations, so they compare only between sites with like neighbours, and to about 0.03 electron. A positive imbalance makes Vzz more positive, but uneven p orbitals, which aren't counted, often outweigh it.", "The isomer shift is against a source in Pt, from the density at the nucleus by a straight line that is fitted to the measured shifts of 12 sites. It misses those by nearly a fifth of their range, so the shift isn't given as a value."]}, "run_times": {"this_property": ["r²SCAN single point with electric field gradients (7 atoms, 2,700 k-points): 1.9 min on 16 vCPUs (Intel Xeon).", "r²SCAN single point with electric field gradients on a coarser k-mesh as a check (7 atoms, 1,280 k-points): 2.5 min on 4 vCPUs (Intel Xeon).", "r²SCAN single point (7 atoms, 576 k-points): 13 s on 16 vCPUs (AMD EPYC).", "Together these used 44 vCPU-minutes."]}}